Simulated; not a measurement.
{"molecule": "VF4", "what": "How vanadium tetrafluoride ionises, takes up an electron and breaks into ions, in the gas", "formula": "F4V", "about": "Each species is calculated as one molecule in vacuum, in its lowest form found. Molecules are chosen to fill series, and some have never been made.", "series": ["The ions of MF4, in the gas", "The ions of VX4, in the gas", "The ions of VFₙ, in the gas", "Ions by the loss of F from MF4, in the gas", "Ions by the loss of X from VX4, in the gas", "Ions by the loss of F from VFₙ, in the gas"], "method": {"program": "PySCF 2.15.1, with density fitting. Our own code converges most of its orbitals, by direct minimisation, moves the atoms, and does some of its sums in a faster order.", "structures": "Relaxed in ωB97X-D3(BJ) and def2-TZVP (def2-SVP on C and H past 12 atoms), with core potentials beyond Kr, and with diffuse s and p functions for an anion. Differences of its forces gave the harmonic vibrations. Hirshfeld's charges and spins rest on spherical, spin-restricted Hartree–Fock atoms in their ground configurations, with fractional fillings.", "search": "A neutral's shapes, conformers and spins were searched with the learned potential OrbMol-v2, and then with DFT. Each ion was relaxed in its likely spins, first in def2-SVP, from the neutral's structure, from forms that the potential proposed and, with up to 8 atoms, from stretched and bent ones. It's the lowest form that any start reached, even if its bonds changed. Other isomers weren't searched for, and may lie lower.", "energies": "Differences of single points on those structures, with all electrons and scalar relativity (X2C), in x2c-TZVPPall with diffuse s, p and d functions (on H, x2c-TZVPall with a diffuse s). Each electronic state is the lowest found in ωB97X-D3(BJ), and the other methods start from it. Open shells are unrestricted, and so is a singlet where that was found to lower it. The main method is ωB97M-V, whose VV10 term is added after convergence, and B2GP-PLYP is a double hybrid. Each species has the spin that is lowest in ωB97M-V, unless all three other functionals put another lower. PBE0, and r²SCAN more so, tend to spread a hole or an extra electron too widely, which makes such ions too stable. An anion counts only if it holds its electron, in ωB97M-V and at its own structure, since the energy of one that doesn't depends on the basis.", "CCSD(T)": "On BHandHLYP's determinant of the same state, in x2c-QZVPPall with diffuse s to f functions (on H, x2c-TZVPPall with diffuse s and p). The empty orbitals are cut to the natural ones with fillings over about 10⁻⁴, and MP2 adds the rest. The valence is correlated, with the outer core of groups 1 to 12 and the filled d shell of groups 13 and 14. It isn't extrapolated to a complete basis.", "shared_terms": "Every method's value includes the same spin–orbit shift, from two-component X2C with Boettger's screening, in a split-valence basis, with 30% exact and 70% non-collinear Slater exchange, whose spin part is scaled where a transition metal's spin would otherwise change. In tests that scaling itself lowered a state by up to 0.14 eV (2% of an ionisation energy), and which states had it isn't recorded. The shift can also miss much of a degenerate level's lowering, which matters most in small radicals of heavy metals. Adiabatic values and thresholds are for 0 K, with the same unscaled zero-point energies. Vertical ones have none. An affinity is positive where the anion lies below the neutral.", "neutrals_whose_search_was_refined_in_PBE0-D3(BJ)_in_dft": ["VF4", "VF3"]}, "checks_against_measurements": ["On 24 measured vertical ionisation energies of transition metals' compounds (d⁰ and d¹⁰ halides and oxides, metallocenes and two carbonyls), ωB97M-V is off by a mean of 0.22 eV (2.3%), which passes the limit of 5% that was set beforehand, as do its trends. It had no case like this one, so this counts as unchecked.", "On 23 measured adiabatic ionisation energies of transition metals' compounds (small oxides, carbonyls, Cp compounds and three monofluorides), ωB97M-V is off by a mean of 0.22 eV (2.9%), which passes the limit of 5% that was set beforehand, as do its trends. It had no case like this one, so this counts as unchecked.", "On 36 measured adiabatic electron affinities of transition metals' compounds (mostly oxides and carbonyls, with only two halides), ωB97M-V is off by a mean of 0.20 eV (9.8%), which passes the limit of 12% that was set beforehand, as do its trends. It had no case like this one, so this counts as unchecked.", "On 14 measured vertical detachment energies (two thirds of them of metal halides' closed-shell anions), ωB97M-V is off by a mean of 0.13 eV (2.7%), but that is too few to judge. It gave no value for 1 more. Its mean signed error is -2.0%, and its largest is 0.22 eV. Its differences between related molecules are 17% off, and 5 of the 5 that are clearly not zero have the right sign. The other methods' mean errors are PBE0-D3(BJ) 11.1% on 14, r²SCAN-D4 15.0% on 14, B2GP-PLYP-D3(BJ) 5.4% on 14, CCSD(T) 1.2% on 14.", "On 16 measured thresholds of dissociative ionisation (of halomethanes, three hydrides and three carbonyls), ωB97M-V is off by a mean of 0.25 eV (2.1%), which passes the limit of 3% that was set beforehand, as do its trends. It had no case like this one, so this counts as unchecked.", "Vertical affinities and the other thresholds have no check of their own."], "check_of_the_search": "120 of these molecules, of up to 25 atoms, were drawn at random and calculated again from other starts, with twice the search. Of 63 main-group ones, 59 kept their ionisation energies and adiabatic affinity within 0.05 eV (about 0.5% of an ionisation energy), and in 1 a value changed by over 0.2 eV or only one search found the ion. Of 57 with a transition metal, 54 kept their ionisation energies and adiabatic affinity within 0.05 eV (about 0.5% of an ionisation energy), and in none a value changed by over 0.2 eV or only one search found the ion.", "check_in_a_second_code": "Psi4 1.11 repeated ωB97M-V's single points for 56 small molecules drawn at random, from its own first guess and with no search for the electronic state. Of 99 adiabatic ionisation energies and affinities, 88 agree within 0.02 eV (about 0.2% of an ionisation energy, or 1% of an affinity), and 9 differ by over 0.1 eV. In 8 of those Psi4's total energies are the higher, as they would be if it stopped in a higher state. The median difference is 0.3 meV. ", "doubts": ["Some of these results are doubtful; see the notes after them."], "ionisation": {"vertical_ionisation_energy": {"eV": {"ωB97M-V": 11.2, "PBE0-D3(BJ)": 11.03, "r²SCAN-D4": 10.22, "B2GP-PLYP-D3(BJ)": 10.41, "CCSD(T)": 10.71}, "agreement": "They agree on its sign, and span 0.98 eV (9% of ωB97M-V's).", "of_which_eV": {"spin–orbit": 0.0}}, "adiabatic_ionisation_energy": {"eV": {"ωB97M-V": 10.72, "PBE0-D3(BJ)": 10.56, "r²SCAN-D4": 9.92, "B2GP-PLYP-D3(BJ)": 10.19, "CCSD(T)": 10.4}, "agreement": "They agree on its sign, and span 0.80 eV (7% of ωB97M-V's).", "of_which_eV": {"zero-point": 0.06, "spin–orbit": 0.0}}, "the_ion's_relaxation_from_the_neutral's_structure_in_ωB97M-V_eV": -0.53, "the_orbital_that_is_emptied_in_ωB97M-V": {"percent_on": {"V 3d": 69, "F 2p": 25, "beyond the free atoms' filled and partly filled shells": 6}, "rms_radius_Å": 1.1, "without_that_electron_it_is_a": "singlet"}}, "attachment": {"vertical_electron_affinity": {"eV": {"ωB97M-V": 2.29, "PBE0-D3(BJ)": 2.15, "r²SCAN-D4": 1.66, "B2GP-PLYP-D3(BJ)": 2.23, "CCSD(T)": 2.3}, "agreement": "They agree on its sign, and span 0.64 eV (28% of ωB97M-V's).", "of_which_eV": {"spin–orbit": 0.0}}, "adiabatic_electron_affinity": {"eV": {"ωB97M-V": 3.21, "PBE0-D3(BJ)": 2.98, "r²SCAN-D4": 2.52, "B2GP-PLYP-D3(BJ)": 3.12, "CCSD(T)": 3.15}, "agreement": "They agree on its sign, and span 0.69 eV (21% of ωB97M-V's).", "of_which_eV": {"zero-point": 0.04, "spin–orbit": 0.0}}, "anion's_vertical_detachment_energy": {"eV": {"ωB97M-V": 4.06, "PBE0-D3(BJ)": 3.87, "r²SCAN-D4": 3.26, "B2GP-PLYP-D3(BJ)": 3.92, "CCSD(T)": 4.02}, "agreement": "They agree on its sign, and span 0.80 eV (20% of ωB97M-V's).", "of_which_eV": {"spin–orbit": 0.0}}, "the_ion's_relaxation_from_the_neutral's_structure_in_ωB97M-V_eV": -0.88, "the_extra_electron's_orbital_in_the_relaxed_anion_in_ωB97M-V": {"percent_on": {"V 3d": 74, "F 2p": 20, "beyond the free atoms' filled and partly filled shells": 6}, "rms_radius_Å": 1.1, "without_that_electron_it_is_a": "doublet"}}, "breaking": {"a_threshold_is": "The least energy that an electron has to bring, for two parts at rest in their lowest forms. An ion can appear later than that, since no barrier or rate of breaking is calculated, and attachment happens only at the molecule's resonances, which aren't calculated either. A negative threshold means that the step gives out energy. To break a bond into neutrals or an ion pair, an electron usually has to excite the molecule first, which can take several eV more than the energy given. Only the breaks that are listed were calculated, and another, such as one within a ligand or the loss of H2 or HX, may need less.", "breaks": [{"parts": [{"species": "VF3", "name": "vanadium trifluoride", "spins": {"VF3": "triplet", "VF3⁺": "doublet", "VF3⁻": "quartet"}, "in_ωB97M-V_eV": {"adiabatic ionisation energy": 10.21, "adiabatic electron affinity": 1.79}}, {"species": "F", "name": "fluorine atom", "spins": {"F": "doublet", "F⁺": "triplet", "F⁻": "singlet"}, "in_ωB97M-V_eV": {"adiabatic ionisation energy": 17.43, "adiabatic electron affinity": 3.34}}], "thresholds": [{"bond dissociation energy at 0 K": "VF4 → VF3 + F", "eV": {"ωB97M-V": 4.52, "PBE0-D3(BJ)": 4.55, "r²SCAN-D4": 5.05, "B2GP-PLYP-D3(BJ)": 4.64, "CCSD(T)": 4.68}, "agreement": "They agree on its sign, and span 0.53 eV (12% of ωB97M-V's).", "of_which_eV": {"zero-point": -0.08, "spin–orbit": 0.0}}, {"dissociative ionisation": "e⁻ + VF4 → VF3⁺ + F + 2 e⁻", "eV": {"ωB97M-V": 14.73, "PBE0-D3(BJ)": 14.66, "r²SCAN-D4": 14.7, "B2GP-PLYP-D3(BJ)": 14.66, "CCSD(T)": 14.79}, "agreement": "They agree on its sign, and span 0.13 eV (1% of ωB97M-V's).", "of_which_eV": {"zero-point": -0.05, "spin–orbit": 0.0}, "dissociation_energy_of_VF4⁺_into_these_in_ωB97M-V_eV": 4.01}, {"dissociative ionisation": "e⁻ + VF4 → VF3 + F⁺ + 2 e⁻", "eV": {"ωB97M-V": 21.95, "PBE0-D3(BJ)": 21.98, "r²SCAN-D4": 22.58, "B2GP-PLYP-D3(BJ)": 22.01, "CCSD(T)": 22.01}, "agreement": "They agree on its sign, and span 0.63 eV (3% of ωB97M-V's).", "of_which_eV": {"zero-point": -0.08, "spin–orbit": 0.0}, "dissociation_energy_of_VF4⁺_into_these_in_ωB97M-V_eV": 11.23}, {"dissociative attachment": "e⁻ + VF4 → VF3⁻ + F", "eV": {"ωB97M-V": 2.73, "PBE0-D3(BJ)": 2.8, "r²SCAN-D4": 3.53, "B2GP-PLYP-D3(BJ)": 2.87, "CCSD(T)": 2.95}, "agreement": "They agree on its sign, and span 0.80 eV (29% of ωB97M-V's).", "of_which_eV": {"zero-point": -0.11, "spin–orbit": 0.0}, "dissociation_energy_of_VF4⁻_into_these_in_ωB97M-V_eV": 5.94}, {"dissociative attachment": "e⁻ + VF4 → VF3 + F⁻", "eV": {"ωB97M-V": 1.19, "PBE0-D3(BJ)": 1.33, "r²SCAN-D4": 1.77, "B2GP-PLYP-D3(BJ)": 1.29, "CCSD(T)": 1.34}, "agreement": "They agree on its sign, and span 0.58 eV (49% of ωB97M-V's).", "of_which_eV": {"zero-point": -0.08, "spin–orbit": 0.0}, "dissociation_energy_of_VF4⁻_into_these_in_ωB97M-V_eV": 4.4}, {"ion pair": "e⁻ + VF4 → VF3⁺ + F⁻ + e⁻", "eV": {"ωB97M-V": 11.4, "PBE0-D3(BJ)": 11.44, "r²SCAN-D4": 11.41, "B2GP-PLYP-D3(BJ)": 11.31, "CCSD(T)": 11.45}, "agreement": "They agree on its sign, and span 0.14 eV (1% of ωB97M-V's).", "of_which_eV": {"zero-point": -0.05, "spin–orbit": 0.0}}]}], "notes": ["In ωB97M-V the lowest dissociative ionisation here is e⁻ + VF4 → VF3⁺ + F + 2 e⁻, at 14.73 eV. It's the lowest in the other methods too.", "In ωB97M-V the lowest dissociative attachment here is e⁻ + VF4 → VF3 + F⁻, at 1.19 eV. It's the lowest in the other methods too."]}, "structures": [{"species": "VF4", "spin": "doublet", "⟨S²⟩_in_ωB97M-V": 0.75, "in_ωB97X-D3(BJ)": {"parts": [{"part": "V", "count": 1, "Hirshfeld_charge_e": 0.76, "Hirshfeld_spin": 0.9}, {"part": "F", "count": 4, "distances_Å": {"V–F": 1.718}, "Hirshfeld_charge_e": -0.19, "Hirshfeld_spin": 0.03}], "angles_degrees": {"F–V–F": [106, 116]}, "zero_point_energy_eV": 0.244, "harmonic_wavenumbers_cm⁻¹": "88i 172 185 218 219 742 748 823 824", "atoms_Å": "V 0.000 0.000 0.000; F 0.579 -1.392 -0.824; F 0.871 1.458 -0.262; F 0.136 -0.343 1.678; F -1.588 0.277 -0.594"}}, {"species": "VF4⁺", "spin": "singlet", "starts_relaxed": {"by the learned potential": 24, "by DFT": 8}, "in_ωB97X-D3(BJ)": {"parts": [{"part": "V", "count": 1, "Hirshfeld_charge_e": 1.05}, {"part": "F", "count": 4, "distances_Å": {"V–F": 1.643}, "Hirshfeld_charge_e": -0.01}], "angles_degrees": {"F–V–F": [109, 110]}, "zero_point_energy_eV": 0.306, "harmonic_wavenumbers_cm⁻¹": "230 234 253 254 257 844 953 954 954", "atoms_Å": "V 0.000 0.000 0.000; F 0.296 -1.307 -0.951; F 0.765 1.316 -0.619; F 0.553 -0.290 1.520; F -1.618 0.283 0.049"}}, {"species": "VF4⁻", "spin": "triplet", "⟨S²⟩_in_ωB97M-V": 2.0, "spins_relaxed": ["singlet", "triplet"], "starts_relaxed": {"by the learned potential": 24, "by DFT": 15}, "in_ωB97X-D3(BJ)": {"parts": [{"part": "V", "count": 1, "Hirshfeld_charge_e": 0.42, "Hirshfeld_spin": 1.81}, {"part": "F", "count": 4, "distances_Å": {"V–F": 1.838}, "Hirshfeld_charge_e": -0.35, "Hirshfeld_spin": 0.05}], "angles_degrees": {"F–V–F": [109, 110]}, "zero_point_energy_eV": 0.204, "harmonic_wavenumbers_cm⁻¹": "146 147 187 188 190 593 610 611 612", "atoms_Å": "V 0.000 0.000 0.000; F 0.746 -1.402 -0.925; F 0.978 1.525 -0.303; F 0.002 -0.383 1.796; F -1.729 0.255 -0.568"}}], "notes_on_the_results": {"doubts": ["ωB97M-V is 0.49 eV from CCSD(T) for the vertical ionisation energy, so the main value is unsure.", "CCSD(T) is unsure, since its triples move it by 1.44 eV for the vertical ionisation energy (and over 0.6 eV for the adiabatic electron affinity, the vertical electron affinity, the anion's vertical detachment energy, the adiabatic ionisation energy and 3 thresholds).", "VF4 keeps 1 imaginary mode, of up to 88i cm⁻¹, which pushing the atoms that way didn't remove."]}, "run_times": ["ωB97X-D3(BJ) relaxations of a neutral species, with its vibrations, and its single points in four functionals and with spin–orbit coupling, and its ions at that structure, its Hartree–Fock orbitals and its dipole in small fields, in PySCF, 3 runs (1 to 5 atoms): 14 to 774 s each on 4 vCPUs (AMD EPYC).", "CCSD(T) in a quadruple-zeta basis, in PySCF, 12 runs (4 to 5 atoms): 127 to 1,153 s each on 16 vCPUs (AMD EPYC, Intel Xeon).", "search over the ions' shapes, conformers and spins, with the learned potential OrbMol-v2, 2 runs (4 to 5 atoms): 16 to 18 s each on 4 vCPUs (AMD EPYC).", "ωB97X-D3(BJ) relaxations of a cation, with its vibrations, and its single points in four functionals and with spin–orbit coupling, in PySCF, 3 runs (1 to 5 atoms): 10 to 224 s each on 4 vCPUs (AMD EPYC).", "ωB97X-D3(BJ) relaxations of an anion, with its vibrations, and its single points in four functionals and with spin–orbit coupling, in PySCF, 3 runs (1 to 5 atoms): 13 to 745 s each on 4 vCPUs (AMD EPYC).", "CCSD(T) in a quadruple-zeta basis, in PySCF, 3 runs (1 atoms): 7 to 8 s each on 4 vCPUs (AMD EPYC)."]}